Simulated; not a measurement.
{"formula": "ThHfN2Te", "space_group": "P2_1/m", "property": "band gap", "method": {"name": "HSE06, without phonons or spin–orbit coupling, but for the values that name the coupling", "program": "dft", "known_error": "In our tests on 150 semiconductors to which it gave 1 to 4 eV, HSE06 missed the measured gap by 0.3 eV on average, and was up to about 1 eV too narrow in ionic ones."}, "notes": ["HSE06's band edges were sought on its k-mesh, at points where the ground state's bands lie at or near their edges, and where its own levels pointed to a narrower gap. So a place that symmetry doesn't fix is usually taken from those bands, and is only rough.", "The change that spin–orbit coupling makes to the gap is from HSE06 made self-consistent with it.", "Coordinates of k are in the reciprocal axes of the conventional cell."], "structure": {"cell": {"a": 7.173, "b": 4.159, "c": 7.776, "beta": 113.16}, "sites": [["Th", "2e", 0.1731, 0.25, 0.4361], ["Hf", "2e", 0.1249, 0.25, 0.9285], ["N", "2e", 0.9708, 0.25, 0.1031], ["N", "2e", 0.9891, 0.25, 0.6321], ["Te", "2e", 0.5174, 0.25, 0.2401]], "relaxed_in": "r²SCAN", "starting_structure": "a calculated one from the Alexandria database"}, "values": {"band_gap_eV": 2.04, "gap_type": "indirect", "valence_top_at": "zone-boundary point k = (0.5, 0, −0.5)", "conduction_bottom_at": "near k = (0.5, 0.45, −0.5)", "least_direct_gap_eV": 2.35, "least_direct_gap_at": "Γ", "band_gap_with_spin_orbit_eV": 2.03, "least_direct_gap_with_spin_orbit_eV": 2.25}, "ground_state": {"method": "r²SCAN", "program": "dft", "energy_above_hull_meV_per_atom": 14, "band_gap_eV": 1.69, "band_gap_with_spin_orbit_eV": 1.68, "magnetic_order": "none"}, "run_times": {"this_property": ["HSE06 single point with band energies, 2 runs (10 atoms): 18 s (16 k-points, bands at 1 k-point) and 22 s (50 k-points, bands at 6 k-points) on 16 vCPUs (Intel Xeon).", "HSE06+SOC single point with band energies (10 atoms, 16 k-points, bands at 1 k-point): 1.8 min on 16 vCPUs (Intel Xeon).", "Together these used 39 vCPU-minutes."]}}